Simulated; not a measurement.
{"formula": "RbNbF6", "space_group": "R-3", "property": "refractive index and optical absorption", "method": {"name": "r²SCAN by independent particles, moved to HSE06's gap, without excitons, local fields, phonons or spin–orbit coupling", "program": "dft", "known_error": "In our tests on 54 crystals with direct gaps over 1.2 eV, it missed the refractive index measured below the gap by 3% on average, while Abbe numbers were about a quarter too high, and absorption near the edge was often only half the measured."}, "notes": ["The onsets share the error of HSE06's gap. We have no test on such crystals, and in our tests on other compounds of early transition metals HSE06 was usually wider than the measured gap, mostly an edge of absorption, by 0.4 to 1.0 eV.", "Coordinates of k are in the reciprocal axes of the conventional cell.", "The remaining notes are on the crystal's structure and ground state.", "The gap of a halide in r²SCAN is typically 25 to 35% too narrow, by our tests."], "values": {"refractive_index_at_long_wavelengths": 1.53, "electronic_permittivity": 2.33, "refractive_index_at_589_nm": 1.54, "refractive_index_at_589_nm_by_polarisation": {"across c": 1.53, "along c": 1.55}, "birefringence_at_long_wavelengths": 0.015, "birefringence_at_589_nm": 0.016, "abbe_number": 58, "onset_of_direct_absorption_at_1_per_μm_eV": 7.68, "onset_above_band_gap_eV": 0.06, "onset_of_direct_absorption_at_10_per_μm_eV": 7.9, "direct_absorption_at_589_nm_per_μm": 0, "efficiency_of_an_ideal_solar_cell_0.5_μm_thick_by_direct_absorption_percent": 0.0}, "structure": {"cell": {"a": 7.621, "c": 7.728}, "sites": [["Rb", "3a", 0, 0, 0], ["Nb", "3b", 0, 0, 0.5], ["F", "18f", 0.0595, 0.2248, 0.6457]], "relaxed_in": "r²SCAN", "starting_structure": "a calculated one, made by putting other elements into a structure from the Materials Project or the Crystallography Open Database and relaxing it with the learned potential PET-OMat"}, "ground_state": {"method": "r²SCAN", "program": "dft", "energy_above_hull_meV_per_atom": 0, "magnetic_order": "none"}, "notes_on_the_results": {"notes": ["Every transition is moved up by 1.47 eV, which makes the least direct gap 7.66 eV, as in HSE06. The band gap in HSE06 is 7.62 eV, and without phonons nothing is absorbed between the two.", "The transition across r²SCAN's least direct gap, at the zone-boundary point k = (0.5, 0.5, 0), is forbidden or nearly so: its Kane energy 2|p|²/m is under 0.01 eV. The first transition at that point whose mean Kane energy is 1 eV or more lies 0.39 eV higher.", "The polarisations' onsets lie close together: their spread, from where one reaches 1 per μm to where all do, is 0.01 eV.", "Up to 15 eV, the mean ε₂, smoothed by 0.1 eV, has peaks of 7.5 at 8.3 eV, 6.5 at 12.5 eV and 0.97 at 14.3 eV."]}, "run_times": {"this_property": ["HSE06 single point with band energies (8 atoms, 54 k-points, bands at 5 k-points): 9 s on 16 vCPUs (Intel Xeon 6975P-C).", "r²SCAN single point with independent-particle optics (8 atoms, 128 k-points, 66 bands, k·p interpolation between the k-points): 11 s on 4 vCPUs (AMD EPYC).", "r²SCAN single point with independent-particle optics (8 atoms, 128 k-points, 1 k-point for the optics, 24 empty bands): 5 s on 4 vCPUs (AMD EPYC).", "Together these used 3.5 vCPU-minutes."]}}